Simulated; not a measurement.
{"formula": "KV2O4(IO3)3", "space_group": "Ima2", "property": "the gap in a hybrid that is tuned to an exact condition in this crystal", "method": {"name": "an optimally tuned hybrid, starting from the crystal as relaxed in r²SCAN", "program": "Our DFT code; Quantum ESPRESSO 7.5 and the patched development version 8.0dev_s227 for the tuning; Wannier90 4.0.3", "run_in": "an optimally tuned hybrid with spin–orbit coupling", "in_general": "It is a PBE-based variant of Wing et al.'s hybrid (arXiv:2012.03278). Exact exchange has a share 1/ε∞ at long range. At short range it is tuned until removing an electron from a valence Wannier function costs its level's depth. Elements beyond Ni bring spin–orbit coupling. On 16 simple solids' measured cells, ours missed measured gaps by 0.13 eV on average, 0.4 at worst, allowing for omitted zero-point motion. Quantum ESPRESSO gives the energies, Wannier90 the function, pydefect the images' term and our DFT code the bands. Our own scripts find the share and the function's level and spread, and take spin–orbit coupling and off-mesh edges from a simpler hybrid.", "caveats": ["With r²SCAN's permittivity in place of a hybrid's, this version's gaps lay 0.1 eV under the published method's on average in 16 solids, and 0.3 eV under at most."]}, "notes": ["The crystal as relaxed in r²SCAN was calculated, with no atom moved, in a hybrid based on PBE whose share of exact exchange changes smoothly with the distance between electrons, from one value to another, and is half-way at 1.3 Å. That distance, set by a range parameter of 0.2 per bohr, is held fixed. Quantum ESPRESSO and Wannier90 tuned the share, and our DFT code gave the bands.", "The share at short range was tuned on a Wannier function of the topmost isolated valence bands (39 per formula unit), the one whose mean level was highest in a first trial. Its centre is at O, and its spread is 1.02 Å²."], "caution": "Some of these results are doubtful; see the notes after them.", "structure": {"cell": {"a": 13.806, "b": 10.267, "c": 8.093}, "sites": [["K", "4b", 0.25, 0.1064, 0.0047], ["V", "8c", 0.129, 0.017, 0.4594], ["I", "4b", 0.25, 0.7199, 0.2141], ["I", "8c", 0.0113, 0.2457, 0.2268], ["O", "4a", 0, 0, 0.5043], ["O", "4b", 0.25, 0.5191, 0.8795], ["O", "4b", 0.25, 0.6525, 0.4179], ["O", "8c", 0.0408, 0.1581, 0.9037], ["O", "8c", 0.1005, 0.11, 0.2551], ["O", "8c", 0.0973, 0.6597, 0.7982], ["O", "8c", 0.1496, 0.6175, 0.1309], ["O", "8c", 0.1531, 0.141, 0.5743]], "relaxed_in": "r²SCAN", "starting_structure": "a measured one from the Crystallography Open Database"}, "values": {"band_gap_by_the_optimally_tuned_hybrid_in_eV": 3.42, "excess_of_the_least_direct_gap_over_the_band_gap_by_the_optimally_tuned_hybrid_in_eV": 0.01, "tuned_share_of_exact_exchange_at_short_range_in_%": 26.4, "spread_of_the_Wannier_function_that_it's_tuned_on_in_Å²": 1.02}, "notes_on_the_results": {"notes": ["At long range the share is 21.4%, the inverse of the electronic permittivity, which by perturbation theory in r²SCAN is 4.66, the mean of the principal values 3.97, 3.99 and 6.03. One share is a rough description of screening that differs so much by direction.", "In exact theory, taking an electron out of the highest filled level costs just that level's depth. A solid's bands are too spread out to show whether a hybrid obeys this, so it is asked of the function. In a cell of 38 atoms, with 0.55 eV added for the hole's periodic images, taking the electron out cost 0.06 eV more than the depth at a share of 25%, and 0.11 eV less than the depth at a share of 29%. A straight line through those gives the tuned share, 26.4%. An error of a tenth in the images' term would move that by 1.3 points.", "Band gap in the tuned hybrid, with spin–orbit coupling: 3.42 eV, indirect, from a point near k = (0.83, 0, 0) to the zone-boundary point k = (1, 0, 0). At their nearest, the two edges' k-points lie 0.08 Å⁻¹ apart. The least direct gap is 3.43 eV, at the zone-boundary point k = (1, 0, 0). Without the coupling the band gap is the same. The change that the coupling makes was found on a coarser k-mesh. Here k is in the reciprocal axes of the conventional cell."]}, "run_times": {"this_calculation": ["Our DFT code, r²SCAN DFPT permittivity and Born charges with their ground state (38 atoms, 32 k-points, further k-points of its own for the field's response): 68 s on 16 vCPUs (AMD EPYC).", "pydefect, image-charge correction: 2 s on 4 vCPUs (Intel Xeon).", "Our DFT code, PBE-based global hybrid single point with band energies (38 atoms, 3×3×3 k-mesh, bands at 6 k-points): 8.8 min on 32 vCPUs (Intel Xeon).", "Our DFT code, PBE-based global hybrid single point with band energies (38 atoms, 2×2×2 k-mesh, bands at 2 k-points): 5.2 min on 16 vCPUs (Intel Xeon).", "Our DFT code, range-separated hybrid single point (38 atoms, 3×3×3 k-mesh): 2.8 min on 32 vCPUs (Intel Xeon).", "Our DFT code, range-separated hybrid single point (38 atoms, 2×2×2 k-mesh): 2.0 min on 16 vCPUs (AMD EPYC).", "Our DFT code, r²SCAN+SOC single point with band energies (38 atoms, 16 k-points, with a search for the band edges over many further k-points): 83 s on 16 vCPUs (AMD EPYC).", "Our DFT code, PBE-based global hybrid+SOC single point with band energies (38 atoms, 2×2×2 k-mesh, bands at 1 k-point): 32 min on 32 vCPUs (Intel Xeon)."]}}